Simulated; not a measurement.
{"formula": "Tl2AgRuCl6", "space_group": "C2/m", "property": "Bader charges", "method": {"name": "r²SCAN+rVV10, with Bader's analysis of the density", "program": "our DFT code", "known_error": "In our tests on over 100 crystals, our DFT code's and VASP's mean charges of an element differed by 0.01 e in the median, and by about 0.3 e at most, in perchlorates, where our DFT code's match a calculation with all the electrons."}, "notes": ["A Bader charge is not an oxidation state: in a salt it's usually smaller, and in an alloy it also counts how the atoms share the space.", "Our own script averages the atoms' charges, and gives any maximum of the density on a bond between two like atoms of a non-metal or metalloid to those atoms.", "The values leave out spin–orbit coupling.", "The remaining notes are on the crystal's structure and ground state.", "Without a U, the gap in r²SCAN+rVV10 of a compound with moments on an open d shell can be several times too narrow.", "The magnetic orders were compared without spin–orbit coupling, which is strong on Ru, and can change which is lowest.", "r²SCAN+rVV10 can choose the wrong magnetic order, or give one to a crystal that really has none."], "caution": "The crystal's structure or ground state is in some doubt; see the notes after the results.", "structure": {"cell": {"a": 11.809, "b": 6.873, "c": 12.86, "beta": 108.43}, "sites": [["Tl", "4i", 0.1326, 0, 0.4025], ["Tl", "4i", 0.3056, 0, 0.8639], ["Ag", "4i", 0.4077, 0, 0.2255], ["Ru", "2a", 0, 0, 0], ["Ru", "2d", 0, 0.5, 0.5], ["Cl", "4i", 0.165, 0, 0.1618], ["Cl", "4i", 0.3789, 0, 0.6177], ["Cl", "8j", 0.0946, 0.2396, 0.9236], ["Cl", "8j", 0.1204, 0.2566, 0.6118]], "relaxed_in": "r²SCAN+rVV10", "starting_structure": "a calculated one from the Alexandria database"}, "values": {"mean_charges_e": {"Tl": 0.78, "Ag": 0.64, "Ru": 1.19, "Cl": -0.57}, "mean_basin_volumes_Å3": {"Tl": 30.4, "Ag": 18.8, "Ru": 13.2, "Cl": 25.8}}, "ground_state": {"method": "r²SCAN+rVV10", "program": "our DFT code", "energy_above_hull_meV_per_atom": 18, "magnetic_order": "antiferromagnetic"}, "notes_on_the_results": {"notes": ["The remaining notes are on the crystal's structure and ground state.", "The crystal's relaxation began in space group R-3m with 20 atoms in the primitive cell, and didn't keep that symmetry.", "The ground state's band edges weren't searched for again with spin–orbit coupling, so its gap with that may be too wide."]}, "run_times": {"this_property": ["Our DFT code, r²SCAN+rVV10 single point with Bader charges (40 atoms, 48 k-points, spin-polarised): 2.6 min on 16 vCPUs (Intel Xeon)."]}}